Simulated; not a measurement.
{"step": "CH3C(CH)OH* → CH2C(CH)OH* + H*", "face": "Ni(111)", "about": "Part of a network of reactions for the thermal atomic layer deposition of Ni on itself. The slab was cut from the crystal at rev-vdW-DF2's lattice (a = 3.497 Å), and is 6.1 Å thick, with its lowest 50% of atoms held. It's a magnet in rev-vdW-DF2, with up to 0.7 μB on an atom, and the learned potentials that proposed its structures take no spin. In rev-vdW-DF2's tests of this slab with Cl, CO and an adatom, a finer k-mesh than the energies' moved an energy of adsorption by up to 0.01 eV (0.8%), a wider cell (where the site was the same) by 0.007 eV (0.4%), and more held layers by 0.01 eV (0.6%), where the percentages are of those energies' mean size. r²SCAN+rVV10 makes the clean slab a stronger magnet than rev-vdW-DF2 does (0.81 μB an atom against 0.65), and can stand apart on it: counted from CH₄ and H₂, it puts a C atom 0.48 eV higher, against at most 0.13 on the pure metals without spin.", "method": "Plane-wave PAW DFT in our DFT code. rev-vdW-DF2 made the structures and vibrations, from starts that learned potentials proposed, and r²SCAN+rVV10, optB88-vdW and RPBE are single points on those structures. optB88-vdW is close kin to rev-vdW-DF2, so their agreement shows little, and RPBE has no dispersion, so it binds large fragments too weakly. A star marks what is adsorbed. Each fragment is alone in its cell on a clean face, where a film that grows is crowded and rough. Energies are electronic, with no zero-point energy unless they say so. The slab is Ni64, with its lowest 32 atoms held, in a cell of 0.85 nm² by 22.5 Å, with a dipole correction. Its k-mesh is 2×2 shifted for structures and 3×3 shifted for energies, which are extrapolated from a Gaussian smearing of 0.2 eV. Each energy had a search for lower electronic states. rev-vdW-DF2's also tested for a magnet, and the other methods have spin only where it found one. Wavenumbers are with the slab held still, so by the reduced mass the stretch of a bond to one of its atoms is too low, by up to about half where that atom is much the lighter. Reactants and products are each at their lowest found, and apart, from runs that aren't among those timed here. Atoms count as bonded within 1.22 times the sum of their covalent radii plus 0.1 Å, and hollows of different stacking aren't told apart.", "search": "The learned potential PET-MAD began 18 scans and 40 guesses with the bonds half made, and refined the lowest, which it also tried at 24 other places. Another learned potential climbed from 32 copies of the lowest tops. DFT tried 2 of the lowest paths, and a lower one may exist. Moves between sites and conformers are taken to be faster than the step. One calculator jumped between all these structures, which is the likely cause of any warning on its trajectory's energy.", "known_errors": ["Against 15 barriers of small molecules on Ru, Rh, Ir and NiAl, derived from measurements (three are those of functionals that match molecular beams, one of them RPBE), the mean absolute error was 0.41 eV (46% of the mean size) in rev-vdW-DF2, 0.50 (55%) in r²SCAN+rVV10, 0.35 (39%) in optB88-vdW and 0.16 (18%) in RPBE. On average rev-vdW-DF2 put the 7 from the gas 0.56 eV (77%) too low, the 5 splittings on the surface 0.29 eV (31%) too low and the 3 recombinations 0.28 eV (22%) too high. In rev-vdW-DF2, 29 differences between them of over 0.2 eV (0.87 on average) were 58% off, and 86% had the right sign. So rev-vdW-DF2 missed our pass mark (0.2 eV and 25%, with differences under 50% off and 85% right in sign). RPBE met it. Trends between faces are barely tested. No measured case had a halogen, a precursor or a large ligand, or was on Mo or a silicide.", "A random 162 steps were searched again on PET-MAD alone, about three times as hard and from another seed. In rev-vdW-DF2 its top was over 0.1 eV lower (about 14% of a typical barrier) in 24, and that much higher in 11. Only 10 of the lower ones were converged saddles that lead to the products, and those were at most 0.5 eV lower.", "As a test of the program alone, VASP made r²SCAN+rVV10 single points on the same structures for 1099 steps of smaller fragments without spin. Its barriers differed from our DFT code's by a mean 0.004 eV (0.6% of their mean size), and by at most 0.03."], "outcome": "The top is a saddle that was converged on DFT's forces, with a negative curvature along its mode. DFT relaxations from its two sides gave the structures before and after it. Those could stop at 0.05 eV/Å, so either may be a shelf and no true minimum.", "top_above_the_reactants_eV": {"rev-vdW-DF2": 0.65, "r²SCAN+rVV10": 0.71, "optB88-vdW": 0.75, "RPBE": 0.93, "range": "0.28 eV, 37% of their mean size (0.10 eV without RPBE)"}, "reaction_energy_eV": {"rev-vdW-DF2": -0.13, "r²SCAN+rVV10": -0.21, "optB88-vdW": -0.02, "RPBE": 0.23, "range": "0.44 eV, 298% of their mean size (0.19 eV without RPBE)", "signs": "differ, but only by RPBE's"}, "rates": {"about": "By transition-state theory, at kT/h over the highest in free energy of the top and the two sides, with no tunnelling, diffusion or count of equivalent paths. Where two fragments meet, a constant is per site, and is to be multiplied by both coverages. The adsorbate's atoms vibrate harmonically on a rigid slab, with imaginary modes and those under 50 cm⁻¹ raised to that, which understates the entropy of what is loosely bound.", "°C": [200, 300, 400], "forward": {"rev-vdW-DF2_zero_point_change_to_the_top_eV": -0.16, "rev-vdW-DF2_prefactor_over_the_top_at_300_°C_per_s": "1.3e+12", "log10_rate_constant_per_s": {"rev-vdW-DF2": [6.9, 7.8, 8.5], "r²SCAN+rVV10": [6.2, 7.3, 8.0], "optB88-vdW": [5.8, 7.0, 7.8], "RPBE": [3.9, 5.4, 6.4], "range": [3.0, 2.4, 2.1], "range_without_RPBE": [1.1, 0.8, 0.7]}}, "backward": {"rev-vdW-DF2_zero_point_change_to_the_top_eV": -0.01, "rev-vdW-DF2_prefactor_over_the_top_at_300_°C_per_s": "1.2e+13", "log10_rate_constant_per_s": {"rev-vdW-DF2": [4.8, 6.3, 7.4], "r²SCAN+rVV10": [3.3, 5.0, 6.3], "optB88-vdW": [5.0, 6.5, 7.5], "RPBE": [5.7, 7.0, 8.0], "range": [2.4, 2.0, 1.7], "range_without_RPBE": [1.7, 1.5, 1.2]}}}, "in_rev-vdW-DF2": {"apart": {"CH3C(CH)OH*": "C to 3 Ni; H to 1 Ni", "CH2C(CH)OH*": "C to 3 Ni (×2); C to 1 Ni", "H*": "H to 3 Ni"}, "along_the_path": {"before": {"eV_against_the_top_on_the_structures_mesh": -0.55, "parting_C4–H7_Å": 1.1, "bonded": "C to 3 Ni; H to 1 Ni; C to 1 Ni"}, "top": {"eV_against_the_top_on_the_structures_mesh": 0.0, "parting_C4–H7_Å": 1.5, "bonded": "C to 3 Ni; C to 1 Ni (×2); H to 1 Ni"}, "after": {"eV_against_the_top_on_the_structures_mesh": -0.44, "parting_C4–H7_Å": 2.41, "bonded": "C to 3 Ni; C to 1 Ni (×2); H to 3 Ni"}}, "at_the_top": {"bonds_to_the_slab_Å": {"C1–Ni(s)": [1.91, 2.01, 2.04], "C3–Ni(s)": [2.11], "C4–Ni(s)": [2.12], "H7–Ni(s)": [1.57]}, "own_bonds_Å": {"C1–H2": 1.13, "C1–C3": 1.43, "C3–C4": 1.47, "C4–H5": 1.1, "C4–H6": 1.1, "C3–O8": 1.37, "O8–H9": 0.98}, "bader_charge_e": -0.4, "bader_charges_e": {"C1": -0.39, "H2": 0.04, "C3": 0.47, "C4": -0.12, "H5": 0.07, "H6": 0.07, "H7": -0.04, "O8": -1.06, "H9": 0.56}, "work_function_eV": {"clean": 5.33, "with_it": 4.72}, "d_band_centre_of_the_bonded_atoms_when_clean_eV": -1.46, "moment_of_the_cell_μB": {"clean": 41.45, "with_it": 39.97}, "largest_move_of_a_slab_atom_Å": 0.12, "wavenumbers_cm-1": "945i 101 107 172 250 312 352 413 442 462 554 598 676 705 840 995 1061 1079 1138 1257 1354 1385 1604 2676 2964 3030 3563", "structure_Å": "C1 0.00 0.00 1.40; H2 0.84 0.53 1.94; C3 -0.45 -1.18 2.08; C4 -1.86 -1.57 2.17; H5 -2.02 -2.34 2.93; H6 -2.56 -0.74 2.31; H7 -2.35 -2.62 1.21; O8 0.34 -1.83 3.00; H9 1.28 -1.68 2.77; Ni(s) 0.13 -1.51 0.08; Ni(s) -1.13 0.73 0.06; Ni(s) 1.37 0.67 0.05; Ni(s) -2.38 -1.49 0.11"}}, "run_times": ["a search for a fragment's poses with the learned potential PET-MAD (73 atoms): 533 s on 16 vCPUs (Intel Xeon).", "a search for a step's saddles with the learned potential PET-MAD (73 atoms): 1,574 s on 16 vCPUs (Intel Xeon).", "rev-vdW-DF2 search for a saddle and its ends in our DFT code, with the learned potential PET-MAD choosing the steps (73 atoms): 2,277 s on 16 vCPUs (Intel Xeon).", "rev-vdW-DF2 relaxation of a slab in our DFT code (64 atoms): 78 s on 16 vCPUs (AMD EPYC).", "rev-vdW-DF2 single point on a slab in our DFT code, with a search for lower electronic states, 3 runs (64 to 73 atoms): 145 to 338 s each on 16 vCPUs (AMD EPYC, Intel Xeon).", "r²SCAN+rVV10 single point on a slab in our DFT code, with a search for lower electronic states, 2 runs (64 to 73 atoms): 407 to 550 s each on 16 vCPUs (AMD EPYC, Intel Xeon).", "optB88-vdW single point on a slab in our DFT code, with a search for lower electronic states, 2 runs (64 to 73 atoms): 158 to 159 s each on 16 vCPUs (AMD EPYC).", "RPBE single point on a slab in our DFT code, with a search for lower electronic states, 2 runs (64 to 73 atoms): 263 to 316 s each on 16 vCPUs (Intel Xeon).", "searches for saddles and their ends with a learned potential, and not DFT (73 atoms): 16 s on one shared H100.", "rev-vdW-DF2 force constants of an adsorbate by finite differences in our DFT code, 2 runs (73 atoms): 557 to 1,893 s each on 16 vCPUs (AMD EPYC, Intel Xeon)."]}